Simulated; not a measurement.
{"formula": "Mg8In5Sn", "space_group": "I-4", "property": "Bader charges", "method": {"name": "r²SCAN, with Bader's analysis of the density", "program": "our DFT code", "known_error": "In our tests on over 100 crystals, our DFT code's and VASP's mean charges of an element differed by 0.01 e in the median, and by about 0.3 e at most, in perchlorates, where our DFT code's match a calculation with all the electrons."}, "notes": ["Sites are numbered by element in the order of the structure's list, and are given only where an element's atoms differ by 0.05 e or more.", "A Bader charge is not an oxidation state: in a salt it's usually smaller, and in an alloy it also counts how the atoms share the space.", "Our own script averages the atoms' charges, and gives any maximum of the density on a bond between two like atoms of a non-metal or metalloid to those atoms.", "Electrons between the atoms, as in an electride, count as an atom's unless the density has a maximum there.", "The values leave out spin–orbit coupling."], "structure": {"cell": {"a": 8.69, "c": 8.907}, "sites": [["Mg", "8g", 0.0647, 0.3271, 0.9169], ["Mg", "8g", 0.0948, 0.1813, 0.252], ["In", "2a", 0, 0, 0], ["In", "8g", 0.1059, 0.2151, 0.5836], ["Sn", "2c", 0, 0.5, 0.25]], "relaxed_in": "r²SCAN", "starting_structure": "a calculated one from the Alexandria database"}, "values": {"mean_charges_e": {"Mg": 1.39, "In": -1.84, "Sn": -1.88}, "charges_of_unlike_sites_e": {"In1": -2.67, "In2": -1.63}, "mean_basin_volumes_Å3": {"Mg": 8.9, "In": 43.7, "Sn": 46.7}}, "ground_state": {"method": "r²SCAN", "program": "our DFT code", "energy_above_hull_meV_per_atom": 107, "magnetic_order": "none"}, "run_times": {"this_property": ["Our DFT code, r²SCAN single point with Bader charges (14 atoms, 256 k-points): 19 s on 16 vCPUs (Intel Xeon)."]}}